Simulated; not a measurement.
{"formula": "HfTi2Ni2Pd2As4", "space_group": "Pm", "property": "orbital make-up of the electronic states", "method": {"name": "r²SCAN, with Löwdin's projections of the states", "program": "our DFT code", "known_error": "In our tests on 61 crystals, our DFT code and VASP agreed within 0.05 eV on a centre and 1 point on a share nine times in ten, but another choice of orbitals often changes a share by 10 to 60% of itself, and typically moves a centre by 0.1 eV, or by 0.3 for an early metal's d and 0.7 for a metal's p."}, "notes": ["Our DFT code projects the states on free atoms' orbitals, made orthogonal by Löwdin's method, and our own script averages over energy, so counts and shares are approximate.", "A shell's centre is the mean energy of the middle 80% of its filled states, over all its element's atoms, and its marks are the means around their 10% and 90% points. Its count includes its share of the bonds, so a formally empty shell has one too.", "Energies are from the Fermi level, and states are counted down to −12 eV, or −17 for Hf 5d, Ti 3d, As 4s and As 4p. A shell may have gaps between its marks, so its centre is a mean and needn't be a level. Weight in a distant band can pull a mark far out, and the centre too.", "Densities of states are of both spins, and are converged to about 5%, except beside narrow peaks and in dips. Those at the Fermi level are averaged over about 0.1 eV, so beside a steep edge they take in its tail.", "The rest of the states lies in shells that aren't named, such as most elements' outer s, or in no orbital, as between the atoms. Most metals' empty p shells aren't projected on, so their neighbours' counts and shares take in part of that weight.", "These states are calculated without spin–orbit coupling, which would split Hf 5d."], "structure": {"cell": {"a": 6.289, "b": 3.79, "c": 7.384, "beta": 89.98}, "sites": [["Hf", "1a", 0, 0, 0], ["Ti", "1b", 0.0812, 0.5, 0.3703], ["Ti", "1b", 0.5779, 0.5, 0.5043], ["Ni", "1a", 0.8974, 0, 0.6287], ["Ni", "1b", 0.6982, 0.5, 0.1266], ["Pd", "1a", 0.4082, 0, 0.2406], ["Pd", "1b", 0.1649, 0.5, 0.7422], ["As", "1a", 0.2995, 0, 0.5616], ["As", "1a", 0.7976, 0, 0.3223], ["As", "1b", 0.3057, 0.5, 0.0554], ["As", "1b", 0.7574, 0.5, 0.8069]], "relaxed_in": "r²SCAN", "starting_structure": "a calculated one from the Open Quantum Materials Database"}, "values": {"filled_shells": {"Hf 5d": {"electrons_per_atom": 3.1, "centre_eV": -3.33, "lower_mark_eV": null, "upper_mark_eV": -0.9}, "Ti 3d": {"electrons_per_atom": 2.9, "centre_eV": -2.29, "lower_mark_eV": -6.2, "upper_mark_eV": -0.6}, "Ni 3d": {"electrons_per_atom": 8.9, "centre_eV": -2.13, "lower_mark_eV": -3.9, "upper_mark_eV": -1.0}, "Pd 4d": {"electrons_per_atom": 9.1, "centre_eV": -4.17, "lower_mark_eV": -6.0, "upper_mark_eV": -1.9}, "As 4s": {"electrons_per_atom": 1.6, "centre_eV": -12.26, "lower_mark_eV": -13.1, "upper_mark_eV": -7.6}, "As 4p": {"electrons_per_atom": 3.8, "centre_eV": -4.41, "lower_mark_eV": -6.6, "upper_mark_eV": -1.4}}, "states_at_the_fermi_level_per_eV_per_atom": 0.16, "mean_states_per_eV_per_atom_in_ranges_from_the_fermi_level": {"−1.5 to 0 eV": 0.62, "−0.3 to 0 eV": 0.15, "0 to 0.3 eV": 0.54, "0 to 1.5 eV": 0.73}, "shares_at_the_fermi_level_percent": {"Ti 3d": 44, "Ni 3d": 19, "As 4p": 15, "Hf 5d": 9, "Pd 4d": 8, "As 4s": 1, "the rest": 3}, "states_at_the_fermi_level_per_eV_per_atom_of_its_element": {"Hf 5d": 0.16, "Ti 3d": 0.38, "Ni 3d": 0.16, "Pd 4d": 0.069, "As 4s": 0.004, "As 4p": 0.064}}, "ground_state": {"method": "r²SCAN", "program": "our DFT code", "energy_above_hull_meV_per_atom": 42, "magnetic_order": "none"}, "notes_on_the_results": {"notes": ["Part of Hf 5d lies far down, among the s bands, which pull its lower mark down to −8.7 eV, so that isn't given as a value.", "Within 1.5 eV of the Fermi level the density of states, per eV and atom and averaged over about 0.1 eV, is highest (0.96) at +1.25 eV. Within 1.5 eV of the Fermi level it is lowest (0.13) at −0.05 eV."]}, "run_times": {"this_property": ["Our DFT code, r²SCAN single point with density of states (11 atoms, 270 k-points, 1,683-point k-mesh for the density of states): 2.5 min on 16 vCPUs (Intel Xeon)."]}}